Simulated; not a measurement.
{"formula": "CaAl2Se2S2", "space_group": "Cccm", "property": "surface energy and band edges", "of": {"face": "(1 1 3)", "termination": "CaAl2, with S at 0.17 Å beneath it as cut"}, "method": {"name": "r²SCAN on a slab, with HSE06 for the band edges that are marked so", "program": "dft", "known_error": "In our tests on ten faces, ionisation energies were on average 0.4 eV off in HSE06 and 0.8 in r²SCAN, and up to 1.1 and 1.7 too low (MgO), and seven faces' affinities 0.3 and 0.4 eV off on average, and up to 0.9 and 1.2; the surface energy is untested."}, "notes": ["The band edges are the crystal's own, and leave out the face's states in the gap.", "The cut breaks 5.3 Ca–S (3.11 Å), 3.5 Al–Se (2.40 Å) and 1.8 Ca–Se (3.11 Å) bonds per nm², for the two new faces together.", "The slab is bare and stoichiometric. A learned potential (PET-OMat) chose its cut and starting positions, from which r²SCAN relaxed it, with its middle held. A reconstruction may have been missed.", "The remaining notes are on the crystal's structure and ground state.", "The gap in r²SCAN is typically 20 to 30% too narrow, by our tests."], "structure": {"cell": {"a": 6.097, "b": 10.327, "c": 10.559}, "sites": [["Ca", "4a", 0, 0, 0.25], ["Al", "8l", 0.0075, 0.2639, 0], ["Se", "8k", 0.25, 0.25, 0.3289], ["S", "8l", 0.227, 0.0849, 0]], "relaxed_in": "r²SCAN", "starting_structure": "a calculated one, made by putting other elements into a structure from the Materials Project or the Crystallography Open Database and relaxing it with the learned potential PET-OMat", "slab": {"atoms": 84, "thickness_A": 17.5, "surface_cell": {"a": 6.0, "b": 19.15, "gamma": 81.9}}}, "values": {"surface_energy_J_per_m2": 0.5, "ionisation_energy_eV": 6.28, "electron_affinity_eV": 2.51, "ionisation_energy_hse06_eV": 6.6, "electron_affinity_hse06_eV": 2.29, "gap_at_face_eV": 3.41, "filled_surface_states_above_valence_top_eV": 0.37, "tensile_surface_stress_averaged_over_directions_N_per_m": -0.1, "outer_atoms_move_out_from_slab_middle_A": {"Al": -0.67, "Ca": -0.54}}, "ground_state": {"method": "r²SCAN", "program": "dft", "energy_above_hull_meV_per_atom": 15, "magnetic_order": "none"}, "run_times": {"this_property": ["The learned potential PET-OMat, first guess at the structure, which DFT may not use (14 atoms): 11 s on 4 vCPUs (Intel Xeon).", "The learned potential PET-OMat, screening and relaxations of candidate slabs, 4 runs (at most 128 atoms): from 31 s (1 face) to 5.3 min (12 faces) on 16 vCPUs, summing to 10 min.", "r²SCAN relaxation in a fixed cell (42 atoms, 6 k-points, cell with vacuum, 4 steps): 18 s on 16 vCPUs (AMD EPYC).", "r²SCAN single point, 2 runs: 14 s (14 atoms, 56 k-points) and 43 s (42 atoms, 8 k-points, cell with vacuum) on 4 vCPUs (Intel Xeon 6975P-C).", "r²SCAN relaxation in a fixed cell, 5 runs (cell with vacuum): from 19 s (28 atoms, 6 k-points, 4 steps) to 81 s (70 atoms, 6 k-points, 6 steps) on 16 vCPUs (Intel Xeon), summing to 4.3 min.", "r²SCAN single point, 10 runs: from 10 s (14 atoms, 72 k-points) to 4.6 min (84 atoms, 27 k-points, cell with vacuum) on 16 vCPUs (Intel Xeon), summing to 13 min.", "r²SCAN single point, 4 runs: from 36 s (28 atoms, 24 k-points) to 66 s (28 atoms, 8 k-points, cell with vacuum) on 4 vCPUs (Intel Xeon), summing to 3.1 min.", "r²SCAN single point with band energies, 3 runs (8 k-points, bands at 14 k-points, cell with vacuum): from 96 s (56 atoms) to 2.4 min (70 atoms) on 16 vCPUs (Intel Xeon), summing to 5.9 min.", "r²SCAN single point with band energies, 2 runs (14 atoms, bands at 1 k-point): 11 s (18 k-points) and 13 s (24 k-points) on 4 vCPUs (Intel Xeon).", "HSE06 single point with band energies (14 atoms, 18 k-points, bands at 6 k-points): 20 s on 16 vCPUs (Intel Xeon).", "HSE06 single point, 3 runs (cell with vacuum): from 28 s (28 atoms, 4 k-points) to 90 s (56 atoms, 3 k-points) on 16 vCPUs, summing to 3.2 min.", "Together these used 10 vCPU-hours.", "These runs were for 4 cuts of its faces together."]}}